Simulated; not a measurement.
{"formula": "KNaSnS2", "space_group": "C2/m", "property": "relaxed structure and formation energy", "method": {"name": "r²SCAN+rVV10", "program": "dft", "known_error": "On layered crystals in our tests, it missed measured formation enthalpies by 0.08 eV per atom and volumes by 1.9% on average. Its competing phases and elements may have used any of our builds. Put on one zero, their energies agreed within 0.13 meV per atom in nine of ten, but about one magnetic run in fifty ended in another state."}, "notes": ["A learned potential took the relaxation's first steps, and DFT finished it. No distortion of lower symmetry was looked for, except any that an order of spins or orbitals brings, so the crystal may be unstable against one.", "The values with spin–orbit coupling rest on a further run, with no atom moved. All the others leave it out.", "The hull is built from a list of measured and predicted phases of these elements, in the same method. Most of those were relaxed by a learned potential and then loosely by DFT, which in a few left the potential's cell as it was.", "A label such as S1 counts that element's sites, in the structure's order.", "The formation energy is relative to bcc K, bcc Na, grey Sn and orthorhombic S₈.", "Our list of phases has no other structure of this formula, so none was compared.", "The gap in r²SCAN+rVV10 is typically 20 to 30% too narrow, by our tests."], "caution": "Some of these results are doubtful; see the notes after them.", "values": {"formation_energy_eV_per_atom": -1.027, "energy_above_hull_meV_per_atom": 59, "cohesive_energy_eV_per_atom": 3.36, "band_gap_eV": 1.84, "gap_is_direct": false, "least_direct_gap_eV": 1.86, "density_g_per_cm3": 2.94, "volume_Å3_per_atom": 27.69, "magnetic_order": "none", "formation_energy_with_spin_orbit_eV_per_atom": -1.025, "band_gap_with_spin_orbit_eV": 1.83, "least_direct_gap_with_spin_orbit_eV": 1.85, "dimensions_of_bonding": 2, "is_polar": false, "nearest_neighbours_Å": {"Sn–S": 2.43, "Na–S": 2.79, "K–S": 3.05}, "neighbours": {"K": "3 S (2 at 3.05 and 1 at 3.10 Å) [KS₃, with angles of 81 and 92°]", "Na": "6 S at 2.79 to 3.04 Å [NaS₆ octahedron, angles 81 to 95°]", "Sn": "3 S (1 at 2.43 and 2 at 2.60 Å) [SnS₃ trigonal pyramid]", "S1": "2 Sn at 2.60 Å (99° apart), 3 Na (1 at 2.91 and 2 at 3.04 Å) and 1 K at 3.10 Å", "S2": "1 Sn at 2.43 Å, 3 Na (2 at 2.79 and 1 at 2.94 Å) and 2 K at 3.05 Å"}, "shortest_distances_of_other_pairs_Å": {"Na–Sn": 3.74, "K–Sn": 3.8, "Na–Na": 3.88, "K–K": 3.94, "Sn–Sn": 3.94}, "lowest_mixture_of_other_formulas": [{"formula": "K3SnS3", "space_group": "P2_1/c", "share_of_atoms": 0.467, "formation_energy_eV_per_atom": -1.217, "structure_is_by_analogy": true}, {"formula": "Na4SnS4", "space_group": "P-42_1c", "share_of_atoms": 0.45, "formation_energy_eV_per_atom": -1.152, "structure_is_from": "the Materials Project"}, {"formula": "Sn", "share_of_atoms": 0.083}], "energy_above_that_mixture_meV_per_atom": 59}, "structure": {"cell": {"a": 20.026, "b": 3.94, "c": 7.206, "beta": 103.07}, "sites": [["K", "4i", 0.0678, 0, 0.2871], ["Na", "4i", 0.2507, 0, 0.7324], ["Sn", "4i", 0.4017, 0, 0.2048], ["S", "4i", 0.161, 0, 0.9978], ["S", "4i", 0.3381, 0, 0.4555]], "relaxed_in": "r²SCAN+rVV10", "before_relaxation": {"source": "a calculated one from the Alexandria database", "space_group": "C2/m", "cell": {"a": 20.582, "b": 4.119, "c": 8.064, "beta": 90.62}, "sites": [["K", "4i", 0.0823, 0, 0.2484], ["Na", "4i", 0.2165, 0, 0.646], ["Sn", "4i", 0.4271, 0, 0.2975], ["S", "4i", 0.1181, 0, 0.8737], ["S", "4i", 0.3444, 0, 0.5246]]}}, "notes_on_the_results": {"notes": ["The crystal's relaxation moved far from the starting structure.", "Through its 6 S, Na shares edges with 6 Na and 3 Sn, and corners with 3 Sn. Through its 3 S, Sn shares edges with 3 Na, and corners with 3 Na and 2 Sn (Sn–S–Sn 99°). That count leaves out K.", "The strongest bonds, judged by their lengths, form layers, and the shortest contact between those is K–Sn at 3.80 Å.", "No moments survive from a start with parallel spins.", "The band gap is indirect, from a point near k = (0.49, 0.01, 0.04) to Γ. At their nearest, the two edges' k-points lie 0.17 Å⁻¹ apart. The least direct gap lies at Γ. Here k is in the reciprocal axes of the conventional cell."]}, "run_times": {"relaxation_and_ground_state": ["The learned potential PET-MAD, first guess at the structure, which DFT may not use (10 atoms): 12 s on 4 vCPUs (Intel Xeon).", "r²SCAN+rVV10 single point, 2 runs (10 atoms): 6 s (25 k-points) and 20 s (36 k-points, spin-polarised) on 4 vCPUs (Intel Xeon).", "r²SCAN+rVV10 single point (10 atoms, 150 k-points): 5 s on 16 vCPUs (Intel Xeon).", "r²SCAN+rVV10 relaxation, 2 runs (10 atoms, 36 k-points): 5 s (2 steps) and 13 s (15 steps) on 16 vCPUs (Intel Xeon).", "r²SCAN+rVV10 single point with band energies (10 atoms, 36 k-points, bands at 99 k-points): 7 s on 16 vCPUs (Intel Xeon).", "r²SCAN+rVV10 single point with band energies, 2 runs (10 atoms, 36 k-points): 10 s (bands at 20 k-points) and 11 s (bands at 15 k-points) on 4 vCPUs (Intel Xeon).", "r²SCAN+rVV10+SOC single point with band energies (10 atoms, 25 k-points, bands at 13 k-points): 6 s on 16 vCPUs (Intel Xeon).", "Together these used 14 vCPU-minutes."]}}